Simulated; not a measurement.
{"formula": "WO3", "space_group": "R-3c", "property": "infrared spectrum", "method": {"name": "r²SCAN, from the harmonic vibrations at Γ and the Born charges", "program": "dft", "known_error": "In our tests of r²SCAN on 200 measured infrared and Raman lines of 41 crystals, half of the frequencies were within 1.6% and nine in ten within 7%, soft ones worst, but no intensity was compared with a measurement."}, "notes": ["By symmetry, the optical modes are A1g + 3Eg, seen in Raman spectra alone; 2A2u + 4Eu, seen in infrared spectra alone; and 2A1u + 2A2g, seen in neither.", "Only a few kinds of bond are examined in naming a mode's motion, so it may also stretch others.", "The lines are at their harmonic, transverse frequencies, and a negative one is imaginary. Stability away from Γ wasn't calculated. Intensities are areas, averaged over directions and for a mole of the formula as it's written. A relative one has the largest as 100, and is null where symmetry forbids the line. Brackets give the direction of the field that is absorbed. Only the main shares of the kinetic energy are given.", "The values leave out spin–orbit coupling.", "The remaining notes are on the crystal's structure and ground state.", "The gap in r²SCAN is typically 20 to 30% too narrow, by our tests.", "With spin–orbit coupling a gap in r²SCAN is usually too narrow, so it needn't be nearer the real one than the gap without."], "caution": "Some of these results are doubtful; see the notes after them.", "values": {"infrared_active_lines": 6, "strongest_line_cm-1": null, "as_calculated_for_the_unstable_structure": {"strongest_line_cm-1": null, "its_intensity_km_per_mol": null, "total_intensity_km_per_mol": 18246, "highest_polar_longitudinal_frequency_cm-1": 913, "lines": [{"frequency_cm-1": -287, "symmetry": "A2u (∥ c)", "relative_intensity": 57, "raman_active": false, "kinetic_energy": "O 79%, W 21%", "motion": "stretches W–O"}, {"frequency_cm-1": -271, "symmetry": "Eu (⊥ c)", "relative_intensity": 100, "raman_active": false, "kinetic_energy": "O 72%, W 28%", "motion": "stretches W–O"}, {"frequency_cm-1": 102, "symmetry": "Eg", "relative_intensity": null, "raman_active": true, "kinetic_energy": "O 100%"}, {"frequency_cm-1": 212, "symmetry": "A1g", "relative_intensity": null, "raman_active": true, "kinetic_energy": "O 100%"}, {"frequency_cm-1": 224, "symmetry": "A1u", "relative_intensity": null, "raman_active": false, "kinetic_energy": "O 57%, W 43%"}, {"frequency_cm-1": 236, "symmetry": "Eu (⊥ c)", "relative_intensity": 0, "raman_active": false, "kinetic_energy": "O 86%"}, {"frequency_cm-1": 325, "symmetry": "Eu (⊥ c)", "relative_intensity": 7, "raman_active": false, "kinetic_energy": "W 78%, O 22%"}, {"frequency_cm-1": 347, "symmetry": "A1u", "relative_intensity": null, "raman_active": false, "kinetic_energy": "W 57%, O 43%"}, {"frequency_cm-1": 445, "symmetry": "A2g", "relative_intensity": null, "raman_active": false, "kinetic_energy": "O 100%"}, {"frequency_cm-1": 461, "symmetry": "Eg", "relative_intensity": null, "raman_active": true, "kinetic_energy": "O 100%"}, {"frequency_cm-1": 542, "symmetry": "Eg", "relative_intensity": null, "raman_active": true, "kinetic_energy": "O 100%", "motion": "stretches W–O"}, {"frequency_cm-1": 561, "symmetry": "A2u (∥ c)", "relative_intensity": 22, "raman_active": false, "kinetic_energy": "O 100%", "motion": "stretches W–O"}, {"frequency_cm-1": 572, "symmetry": "Eu (⊥ c)", "relative_intensity": 40, "raman_active": false, "kinetic_energy": "O 99%", "motion": "stretches W–O"}, {"frequency_cm-1": 1063, "symmetry": "A2g", "relative_intensity": null, "raman_active": false, "kinetic_energy": "O 100%", "motion": "stretches W–O"}]}}, "structure": {"cell": {"a": 5.245, "c": 13.153}, "sites": [["W", "6b", 0, 0, 0], ["O", "18e", 0.4353, 0, 0.25]], "relaxed_in": "r²SCAN", "starting_structure": "a calculated one from the Open Quantum Materials Database"}, "ground_state": {"method": "r²SCAN", "program": "dft", "energy_above_hull_meV_per_atom": 40, "magnetic_order": "none"}, "notes_on_the_results": {"notes": ["The mode at 271i cm⁻¹ would give the strongest line if its frequency were real. No line or strength counts as a value, since the structure is unstable.", "The Born charges, as means over directions and each element's atoms, are 12.27 for W and −4.09 for O. A line's dipole needn't follow from the mean Born charges, since their principal values run from −9.01 to −1.62 for O.", "An imaginary frequency means that in r²SCAN the crystal would distort along that vibration. Moving the atoms along the vibration at 287i cm⁻¹ would lower the space group to R3c.", "The remaining notes are on the crystal's structure and ground state.", "The crystal lies 40 meV per atom above another structure of this formula, a measured one (COD 2106293) in space group P-1."]}, "run_times": {"this_property": ["r²SCAN DFPT Γ-point phonons, permittivity and Born charges with their ground state (8 atoms, 6×6×6 k-mesh, 8×8×8 k-mesh for the density and further k-points of its own for the field's response): 49 s on 16 vCPUs (AMD EPYC)."]}}